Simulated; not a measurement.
{"formula": "Li2BeSiSe4", "space_group": "I-4", "property": "effective masses", "method": {"name": "r²SCAN without spin–orbit coupling or phonons, as the bare bands' conductivity masses, averaged over each edge's carriers at 300 K", "program": "The DFT code and BoltzTraP2 26.3.1", "known_error": "In our tests against HSE06 with spin–orbit coupling, r²SCAN's mean masses were 8% off for the electrons of 12 semiconductors and 13% off for the holes of nine, which were mostly too light."}, "notes": ["A carrier's mass is the harmonic mean over directions.", "The distance to the next band is the least at one k-point, among the states within 0.1 eV of the edge.", "The remaining notes are on the crystal's structure and ground state.", "The gap in r²SCAN is typically 20 to 30% too narrow, by our tests."], "values": {"electron_mass_mₑ": 0.43, "electron_density_of_states_mass_mₑ": 0.42, "effective_density_of_conduction_states_at_300_K_per_cm3": 6.9e+18, "conduction_bottom_at": "Γ", "distance_to_the_next_conduction_band_eV": 0.55, "hole_mass_mₑ": 0.73, "hole_masses_by_direction_mₑ": {"in the ab plane": 0.89, "along c": 0.54}, "hole_density_of_states_mass_mₑ": 0.69, "effective_density_of_valence_states_at_300_K_per_cm3": 1.4e+19, "valence_top_at": "Γ", "distance_to_the_next_valence_band_eV": 0.23}, "structure": {"cell": {"a": 5.799, "c": 10.02}, "sites": [["Li", "2a", 0, 0, 0], ["Li", "2c", 0, 0.5, 0.25], ["Be", "2b", 0, 0, 0.5], ["Si", "2d", 0, 0.5, 0.75], ["Se", "8g", 0.2079, 0.2505, 0.6211]], "relaxed_in": "r²SCAN", "starting_structure": "a calculated one from the Alexandria database"}, "ground_state": {"method": "r²SCAN", "program": "dft", "energy_above_hull_meV_per_atom": 0, "magnetic_order": "none"}, "run_times": {"this_property": ["r²SCAN single point with band energies, 2 runs (8 atoms, 4×4×4 k-mesh): 13 s (bands at 48 k-points) and 23 s (bands at 62 k-points) on 4 vCPUs (Intel Xeon).", "r²SCAN single point with band energies, 4 runs (8 atoms, 4×4×4 k-mesh): from 7 s to 10 s (both of those: bands at 320 k-points) on 16 vCPUs (Intel Xeon), summing to 36 s.", "BoltzTraP2, band interpolation and Boltzmann transport (8 atoms, 4 bands, 627 irreducible k-points): 25 s on 4 vCPUs (AMD EPYC).", "Together these used 14 vCPU-minutes."]}}